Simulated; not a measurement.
{"defect": "Si in place of C (an antisite)", "place": "0.7 Å into the 4H-SiC from interface 1, the Si face, (0001), of 4H-SiC under SiO₂", "stack": "SiO₂ on the polar faces of 4H-SiC (model 3)", "series": ["Si on the C site of 4H-SiC in a stack of SiO₂ on the polar faces of 4H-SiC (model 3), by its depth at interface 1, the Si face, (0001), of 4H-SiC under SiO₂"], "model": "The clean cell has 280 atoms and is 11.1 × 11.1 Å in the plane. It repeats 15 Å of 4H-SiC and 12 Å of amorphous SiO₂, with no vacuum. In the plane the 4H-SiC has r²SCAN's lattice constant (a = 3.078 Å). The film is one small, fully bonded network of about 2.2 g/cm³, which stands in for the glass. Interface 1 has 11 Si–O bonds to the film, with one C adatom on a hollow between three Si (the H3 site). Interface 2 has six C–Si and three C–O bonds to the film. The cell is one of 48 networks that were annealed by switching bonds under a model of springs, with eight H atoms on chosen sorts of site. The learned potential PET-MAD relaxed the lowest, and r²SCAN chose among eight for a low energy, a clean gap, a small field in the channel and a usual density. The cell was aged until 47 anneals and pushes with PET-MAD proposed nothing that r²SCAN put 0.01 eV lower. r²SCAN then relaxed its atoms and its period. A real interface has many local structures, and this is only one.", "method": "Plane-wave PAW DFT in our DFT code, with waves that fade out about a cutoff of 510 eV and end at 561, the one k-point (¼, ¼, ¼) and 0.01 eV of Gaussian smearing. The meta-GGA r²SCAN and the screened hybrid HSE06 each relaxed all the atoms, at a fixed lattice. The learned potential PET-MAD, which knows no charge, relaxed 54 starts near this site and proposed 12 forms. Rough neutral single points, and then the relaxed states' orbitals, suggested which charges could be stable with the Fermi level between about -1.6 and 4.7 eV on HSE06's scale below. No charge past ±4 was tried, nor past ±2 in a cell that differs from the clean one only by an O atom or an added H. r²SCAN relaxed the likeliest forms, and some that were built by rule, with the charge +4, +3, +2, +1 or 0. In each charge that it held, it also relaxed any new form among the lowest two that another learned potential found from those forms and 32 or more distortions. That search had two rounds, whose starts and forms are counted together, repeats included. The second had more and other distortions, and handed up to twice as many forms to r²SCAN. HSE06 relaxed the lowest of them and further starts, with the charge +2, +1 or 0. Each charge's lowest state was then solved again, in every functional, with a free spin and a search for lower electronic states. A charge counts only if it stays at the defect. Its periodic images are removed by this study's own solution of Komsa and Pasquarello's model, with a Gaussian charge and a fitted dipole between layers of calculated permittivity, lined up at the far atoms. As a check, HSE06 relaxed each state again in a cell of twice the area, without that search. A layer's band edges are calculated apart, in the same functional on a k-mesh, and lined up by the potential at its inner atoms. They are the bulk material's, and lack a thin layer's confinement, though a monolayer's are those of the lone sheet. A crystal's have r²SCAN's shift from spin–orbit coupling, which nothing else has, and a glass's lie in the tails of its bands. No energy has vibrations or temperature.", "known_errors": "Against 10 measured levels of dangling bonds at Si and SiC under SiO₂, HSE06 was 0.58 eV off on average (28% of the gap). That failed our check, as it did no better between like cases than predicting no change. On Si its +1/0 levels were on average 0.31 eV too low (28%), and its 0/−1 levels 0.13 eV too high (12%). On SiC those of a C adatom over a second-layer C, which may not be the measured centre, were 2.01 eV too high (62%). On the hollow site, which was tried afterwards, its +1/0 level was 0.43 eV too low (13%), and its 0/−1 level 0.92 eV too high (28%). Against 46 measured levels of main-group defects in bulk crystals, placed in the middle of such stacks' channels, HSE06 gave a value for 43, and was 0.13 eV off on average (7% of the gap). That missed our marks, but beat predicting no change between like cases. Against 24 measured levels of transition metals placed likewise, HSE06 was 0.18 eV off on average (13% of the gap). That passed our check. Against 9 measured levels in insulators, which are less surely assigned, HSE06 gave a value for 7, and was 0.54 eV off on average (8% of the insulator's calculated gap), mostly too low. That missed our marks, but beat predicting no change between like cases. Against 36 measured valence offsets at insulators, HSE06 was 0.73 eV off on average (36% of their size), mostly too low. That missed our marks, but beat predicting no change between like cases. HSE06's isotropic hyperfine couplings were a median of 22% from 9 measured ones. That missed our marks, but beat predicting no change between like cases. This stack's HSE06 barrier for holes from 4H-SiC into amorphous SiO₂, at its (0001) face, is 0.30 eV (11%) under the median of 4 laboratories' measurements, which span 1.1 eV. This stack's HSE06 barrier for electrons from the valence edge of 4H-SiC into amorphous SiO₂, at its (0001) face, is 1.05 eV (18%) under one laboratory's measurement. A 4×4 k-mesh moved r²SCAN's formation energies of seven defects by up to 0.03 eV (about 1%) in a stack on Si that is 12 Å wide, and a Si vacancy's by 0.18 eV (about 5%) in one of 11 Å. The search for forms had one round unless the method says two, and it can miss a lower one, above all in a glass. After one round, a harder search put some charge over 0.1 eV lower in r²SCAN in 18 of 70 random defects, by 0.55 eV on average (19% of those formation energies) and up to 1.3. After two, a third round did so in 8 of 50 others, by 0.47 eV on average (23% of those formation energies) and up to 1.0. A state with fewer than two unpaired electrons had our DFT code's light search for lower electronic states, and its standard one lowered none of 180 such states. In 139 defects, VASP's r²SCAN levels on the same structures differed by 0.02 eV on average (0.8% of the first layer's HSE06 gap).", "notes": ["At a level outside the gap of 4H-SiC, one of the two charges would in time give its carrier to those bands. It stays at the defect here, since this thin cell's gap is wider or its own atoms hold it."], "conventions": "Edges, levels and orbitals count from each functional's own valence edge of 4H-SiC, where that layer comes nearest to the defect. A formation energy has the Fermi level there, and exchanges atoms with Si and graphite. A solid element has its r²SCAN structure, a dense k-mesh, and no spin unless it's Cr, Mn, Fe, Co or Ni. Atoms keep their numbers in the clean stack. The near atoms' places count from the defect's centre, with z across the layers. Each is at its periodic image nearest that, so a bond may cross the cell's edge. An IAO charge is an atom's charge in our DFT code's intrinsic atomic orbitals. A distortion includes any shift of whole layers against each other, which so small a cell can exaggerate.", "band_edges_eV": {"HISS": {"4H-SiC": {"valence": 0.0, "conduction": 3.67}, "amorphous SiO₂": {"valence": -2.88, "conduction": 5.66}}, "TASK": {"4H-SiC": {"valence": 0.0, "conduction": 2.96}, "amorphous SiO₂": {"valence": -2.31, "conduction": 6.19}}, "r²SCAN": {"4H-SiC": {"valence": 0.0, "conduction": 2.6}, "amorphous SiO₂": {"valence": -2.07, "conduction": 4.29}}, "G₀W₀ from HSE06, in the bulk crystal, on HSE06's scale, with no like correction to the defect's levels": {"known_error": "G₀W₀'s edges aren't shown to be better than the hybrids'. It has no vertex terms or vibrations, its gap of Si is 1.41 eV, or 26% over the 1.12 measured at room temperature, and a start from r²SCAN made seven crystals' gaps 6 to 15% narrower.", "4H-SiC": {"valence": -0.68, "conduction": 3.01}}}, "lowest held charges as the Fermi level rises through the gap of 4H-SiC": {"HISS": ["+2", "0"], "TASK": ["0"], "r²SCAN": ["0"]}, "charge_transition_levels": [{"charges": "+2/+1", "eV": {"HISS": 0.49, "TASK": -0.68}, "against 4H-SiC": {"in the gap": ["HSE06", "HISS"], "under the valence edge": ["TASK"]}}, {"charges": "+2/0", "eV": {"HISS": 0.3, "TASK": -0.42, "r²SCAN": -0.35}, "against 4H-SiC": {"in the gap": ["HSE06", "HISS"], "under the valence edge": ["TASK", "r²SCAN"]}}, {"charges": "+1/0", "eV": {"HISS": 0.11, "TASK": -0.16}, "against 4H-SiC": {"in the gap": ["HSE06", "HISS"], "under the valence edge": ["TASK"]}}], "U = E(q+1) + E(q−1) − 2E(q), in eV, by q": {"+1": {"HISS": -0.38, "TASK": 0.52}}, "charge_states": [{"charge": "+2", "formation_energy_eV": {"HISS": 2.06, "r²SCAN": 3.43}, "higher_forms_without_the_electronic_search": {"r²SCAN": [{"eV_higher": 0.64, "net_spin_moment_mu_B": 0, "new_bonds_angstrom": {"Si168–Si281": 2.2, "Si171–Si281": 2.22, "Si173–Si281": 2.22, "O254–Si281": 1.85}}]}}, {"charge": "+1", "formation_energy_eV": {"HISS": 2.55}}, {"charge": "0", "formation_energy_eV": {"HISS": 2.66, "r²SCAN": 2.73}}], "charges_tried_and_not_held": {"r²SCAN": {"+4": "a hole lay in the stack's own filled states, wholly or in part", "+3": "a hole lay in the stack's own filled states, wholly or in part", "+1": "a hole lay in the stack's own filled states, wholly or in part"}}, "agreement_of_the_functionals": {"formation_energies_of_one_sign": "3 of 3"}, "run_times": ["r²SCAN relaxation in our DFT code, 26 runs (280 atoms): 40 to 1,363 s each on 16 vCPUs (AMD EPYC, AMD EPYC 9755, Intel Xeon, Intel Xeon 6975P-C).", "search of the defect's forms with the learned potential PET-MAD, 2 runs (280 atoms): 292 to 455 s each on 16 vCPUs (AMD EPYC).", "r²SCAN single point with a search for lower states in our DFT code, 3 runs (280 atoms): 90 to 320 s each on 16 vCPUs (AMD EPYC, Intel Xeon).", "r²SCAN rough single points on the proposed forms in our DFT code, 2 runs (280 atoms): 48 to 197 s each on 16 vCPUs (Intel Xeon).", "relaxations with a learned potential, and not DFT, 4 runs (280 atoms): 5 to 11 s each on one shared H100.", "HSE06 relaxation in our DFT code, 5 runs (280 atoms): 224 to 3,796 s each on 16 vCPUs (AMD EPYC, Intel Xeon, Intel Xeon 6975P-C).", "HSE06 single point with a search for lower states in our DFT code (280 atoms): 31 s on one H200.", "HSE06 single point with a search for lower states in our DFT code, 5 runs (280 atoms): 565 to 1,291 s each on 32 vCPUs (AMD EPYC, Intel Xeon).", "HISS single point with a search for lower states in our DFT code, 3 runs (280 atoms): 455 to 1,324 s each on 32 vCPUs (AMD EPYC, Intel Xeon).", "HISS single point with a search for lower states in our DFT code (280 atoms): 70 s on one H200.", "TASK single point with a search for lower states in our DFT code, 4 runs (280 atoms): 89 to 810 s each on 16 vCPUs (AMD EPYC, Intel Xeon).", "HSE06 relaxation in our DFT code (560 atoms): 70 s on one H200.", "HSE06 relaxation in our DFT code, 3 runs (560 atoms): 43 to 155 s each on one H100."]}